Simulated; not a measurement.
{"formula": "K2Y2PuS6", "space_group": "C2/m", "property": "refractive index and optical absorption", "method": {"name": "r²SCAN+rVV10 by independent particles, moved to HSE06's gap, without excitons, local fields, phonons or spin–orbit coupling", "program": "dft", "known_error": "We have no test on magnets, and in our tests on 54 other crystals with direct gaps over 1.2 eV, it missed the refractive index measured below the gap by 3% on average."}, "notes": ["Spin–orbit coupling, which is left out, splits a partly filled f shell, and may change the gap and this spectrum markedly.", "The onsets share the error of HSE06's gap. We have no test on such magnets, and in our tests on four magnetic dioxides of actinides HSE06 missed the measured gap by 0.3 eV on average.", "The remaining notes are on the crystal's structure and ground state.", "A partly filled 5f shell has several states in r²SCAN, and a calculation can end in one that is up to 0.1 eV per atom above the lowest, with another gap and another ranking of the magnetic orders.", "r²SCAN puts the filled 5f levels of plutonium too high and the empty ones too low, so the real gap may be much wider than r²SCAN's.", "r²SCAN+rVV10 can choose the wrong magnetic order, or give one to a crystal that really has none."], "caution": "Some of these results are doubtful; see the notes after them.", "values": {"refractive_index_at_long_wavelengths": 2.16, "electronic_permittivity": 4.64, "refractive_index_at_589_nm": 2.32, "refractive_index_at_589_nm_by_polarisation": {"nearly perpendicular to the ab plane": 2.09, "at 27° from a": 2.36, "at 27° from b": 2.49}, "birefringence_at_long_wavelengths": 0.225, "birefringence_at_589_nm": 0.404, "abbe_number": null, "onset_of_direct_absorption_at_1_per_μm_eV": 2.23, "onset_above_band_gap_eV": 0.18, "onset_of_direct_absorption_at_10_per_μm_eV": 3.49, "direct_absorption_at_589_nm_per_μm": 0, "efficiency_of_an_ideal_solar_cell_0.5_μm_thick_by_direct_absorption_percent": 15.2}, "structure": {"cell": {"a": 6.909, "b": 11.994, "c": 7.731, "beta": 107.62}, "sites": [["K", "4g", 0, 0.1686, 0], ["Y", "4h", 0, 0.3338, 0.5], ["Pu", "2c", 0, 0, 0.5], ["S", "4i", 0.259, 0, 0.3014], ["S", "8j", 0.2295, 0.1653, 0.6985]], "relaxed_in": "r²SCAN+rVV10", "starting_structure": "a calculated one from the Alexandria database"}, "ground_state": {"method": "r²SCAN+rVV10", "program": "dft", "energy_above_hull_meV_per_atom": 33, "magnetic_order": "ferromagnetic", "kind_of_order_is_decided_in_this_method": false}, "notes_on_the_results": {"notes": ["Every transition is moved up by 1.29 eV, which makes the least direct gap 2.21 eV, as in HSE06. The band gap in HSE06 is 2.05 eV, and without phonons nothing is absorbed between the two.", "The transition across r²SCAN+rVV10's least direct gap, at Γ, is forbidden or nearly so: its Kane energy 2|p|²/m is under 0.01 eV. The first transition at that point whose mean Kane energy is 1 eV or more lies 2.59 eV higher.", "Some polarisation reaches 1 per μm at 2.21 eV, and at 2.95 eV all of them do, a spread of 0.73 eV. The first polarisation lies at 27° from b and the last nearly perpendicular to the ab plane, 88° apart. In between, the strongest absorption falls back to 1.5 per μm, at 2.44 eV.", "Up to 9 eV, the mean ε₂, smoothed by 0.1 eV, has peaks of 1.3 at 3.6 eV, 4.8 at 5.3 eV and 6.7 at 8.2 eV.", "The mean index rises by 0.1054 from 656 to 486 nm, for an Abbe number of 12.5, which doesn't count, since the crystal absorbs at or near those wavelengths.", "Sunlight (AM1.5G) offers 13.4 mA/cm² above the band gap of 2.05 eV, of which a film 500 nm thick on a mirror, with no reflection at its front, absorbs 9.5 by direct transitions. With only the radiative loss of a perfect absorber with that gap, a film's efficiency would be 15.2%. That is as uncertain as the absorption near the edge.", "The shift exceeds the gap that it corrects, so the strength of the absorption near the edge is uncertain. Where that absorption is strong, the index is uncertain too, even at long wavelengths. In a magnet one shift for all transitions is crude, and those within an ion's own shell, which colour many such crystals, are missing. Its magnetic order, with its orbitals, has less symmetry than the given structure, and so adds to any difference between polarisations. Domains, or warmth, would average that part out. With Pu, spin–orbit coupling could lower the edge by anything from almost nothing to about 1.2 eV, and no value from this spectrum is corrected for that. If p, d or f levels of Pu form a band edge, spin–orbit coupling mixes them, which can brighten a weak or forbidden transition, though not one that parity forbids, and can shrink the spread between polarisations. r²SCAN+rVV10 misplaces the f levels of Pu, so the transitions from or to them are unreliable.", "The remaining notes are on the crystal's structure and ground state.", "The ground state's moments on plutonium are the spins alone, without the orbital moments that spin–orbit coupling brings. The real moments on plutonium, and their order, may be quite different, or they may vanish.", "The magnetic order is undecided, since the lowest states are too close to rank with confidence.", "The gap depends on the order: in r²SCAN+rVV10 and on the same k-points, another state, with opposed spins and no net moment, has a gap that is 0.17 eV wider.", "A distortion to a lower symmetry strains the crystal by up to 0.4% and shifts atoms by up to 0.01 Å, which is averaged out in the structure that is given."]}, "run_times": {"this_property": ["HSE06 single point with band energies, 3 runs (11 atoms, 3×3×3 k-mesh, spin-polarised): from 5.7 min (bands at 1 k-point) to 6.3 min (bands at 8 k-points) on 16 vCPUs (AMD EPYC), summing to 18 min.", "PBEsol+U single point, 2 runs (11 atoms, 12 k-points, spin-polarised): 13 to 16 s each on 4 vCPUs.", "PBEsol+U search for the lowest filling of the orbitals (11 atoms, 12 k-points, spin-polarised, light settings): 22 s on 4 vCPUs (AMD EPYC).", "r²SCAN+rVV10 single point with independent-particle optics, 2 runs (11 atoms, 160 k-points, spin-polarised): 2.1 min (1 k-point for the optics, 40 empty bands) and 9.6 min (77 empty bands, k·p interpolation between the k-points) on 16 vCPUs.", "Together these used 7.9 vCPU-hours."]}}